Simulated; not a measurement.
{"formula": "NbFeAl2", "space_group": "P4/mmm", "property": "magnetic ground state among collinear orders", "method": {"name": "r²SCAN", "program": "dft", "known_error": "On metals of V to Ni other than oxides and halides in our tests, it told rightly whether a magnet has a net moment or is an antiferromagnet in 82 of 96, made strong magnets' net moments 14% too large on average, and gave moments to 13 of 22 that have no magnetic order. Its competing phases and elements may have used any of our builds. Put on one zero, their energies agreed within 0.13 meV per atom in nine of ten, but about one magnetic run in fifty ended in another state."}, "notes": ["The moments are spins alone, and a site's is that within a sphere whose radius is about 0.4 of its atom's shortest bond.", "r²SCAN puts the magnetic metals Cr, Fe and Co too low in energy beside many of their compounds, so one that has been made can seem unstable, most of all where that element is among its competing phases.", "Plain r²SCAN's moments in the antiferromagnetic metals that we tested were about right where the measured ones are large, but 1 to 2 μB too high where those are about 2 μB or less. Plain r²SCAN also gives moments, small or large, to many metals that have no magnetic order."], "caution": "Some of these results are doubtful; see the notes after them.", "values": {"magnetic_order": "antiferromagnetic", "kind_of_order_is_decided_in_this_method": true, "net_moment_μB_per_formula_unit": 0.0, "site_moments_μB": {"Nb": [0.34, -0.34], "Fe": [1.22, -1.22]}, "list_of_orders": [{"order": "the ground state's order (spins opposed in all of the Fe–Fe pairs at 2.87 Å and none at 6.78 Å)", "energy_meV_per_magnetic_atom": -79}, {"order": "spins opposed in all of the Fe–Fe pairs at 2.87 Å and half at 6.78 Å", "energy_meV_per_magnetic_atom": -71}, {"order": "spins opposed in all of the Fe–Fe pairs at 2.87 Å and all at 6.78 Å", "energy_meV_per_magnetic_atom": -56}, {"order": "spins opposed in half of the Fe–Fe pairs at 2.87 Å and none at 6.78 Å (0.6 μB on Fe)", "energy_meV_per_magnetic_atom": -0.4}, {"order": "parallel spins (0.3 μB on Fe)", "energy_meV_per_magnetic_atom": 0}]}, "structure": {"cell": {"a": 2.89, "c": 6.821}, "sites": [["Nb", "1a", 0, 0, 0], ["Fe", "1b", 0, 0, 0.5], ["Al", "2h", 0.5, 0.5, 0.2995]], "relaxed_in": "r²SCAN", "starting_structure": "a calculated one from the Alexandria database"}, "ground_state": {"method": "r²SCAN", "program": "dft", "energy_above_hull_meV_per_atom": 103}, "notes_on_the_results": {"notes": ["By their coarse meshes of k-points, the list's energies can be several meV off.", "Spins are opposed in all of the Fe–Fe pairs at 2.89 Å and in none at 4.09 Å. The spins form alternating (110) layers, 2.0 Å apart.", "This is the lowest state found from 13 collinear starts. The list's distances and energies, per Fe, are from rougher runs with fewer k-points, on the structure relaxed from parallel spins. With the two compared states relaxed and with the full k-points, this state lies 22 meV per Fe below parallel spins. The list leaves out further states, from +5.4 up.", "The list's differences are far larger than the final runs', so its states probably have other fillings of the orbitals, and those differences aren't couplings of the spins."]}}